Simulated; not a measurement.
{"formula": "SbSCl", "space_group": "Pnma", "property": "refractive index and optical absorption", "method": {"name": "r²SCAN+rVV10 by independent particles, moved to HSE06's gap, without excitons, local fields, phonons or spin–orbit coupling", "program": "dft", "known_error": "In our tests on 54 crystals with direct gaps over 1.2 eV, it missed the refractive index measured below the gap by 3% on average, while Abbe numbers were about a quarter too high, and absorption near the edge was often only half the measured."}, "notes": ["Local fields would lower the index and the absorption most for light polarised perpendicular to its chains. If p, d or f levels of Sb form a band edge, spin–orbit coupling mixes them, which can brighten a weak or forbidden transition, though not one that parity forbids, and can shrink the spread between polarisations.", "The onsets share the error of HSE06's gap. In our tests on 150 semiconductors to which it gave 1 to 4 eV, HSE06 missed the measured gap by 0.3 eV on average, and was up to about 1 eV too narrow in ionic ones.", "The remaining notes are on the crystal's structure and ground state.", "The gap in r²SCAN+rVV10 is typically 20 to 30% too narrow, by our tests.", "With spin–orbit coupling a gap in r²SCAN+rVV10 is usually too narrow, so it needn't be nearer the real one than the gap without."], "caution": "Some of these results are doubtful; see the notes after them.", "values": {"refractive_index_at_long_wavelengths": 2.69, "electronic_permittivity": 7.22, "refractive_index_at_589_nm": 2.92, "refractive_index_at_589_nm_by_polarisation": {"along a": 2.67, "along b": 3.12, "along c": 2.96}, "birefringence_at_long_wavelengths": 0.353, "birefringence_at_589_nm": 0.45, "abbe_number": null, "onset_of_direct_absorption_at_1_per_μm_eV": 2.73, "onset_above_band_gap_eV": 0.41, "onset_of_direct_absorption_at_10_per_μm_eV": 3.34, "direct_absorption_at_589_nm_per_μm": 0, "efficiency_of_an_ideal_solar_cell_0.5_μm_thick_by_direct_absorption_percent": 7.5}, "structure": {"cell": {"a": 7.954, "b": 3.877, "c": 9.83}, "sites": [["Sb", "4c", 0.1206, 0.25, 0.1356], ["S", "4c", 0.3284, 0.25, 0.4563], ["Cl", "4c", 0.0195, 0.25, 0.6929]], "relaxed_in": "r²SCAN+rVV10", "starting_structure": "a calculated one from the Open Quantum Materials Database"}, "ground_state": {"method": "r²SCAN+rVV10", "program": "dft", "energy_above_hull_meV_per_atom": 0, "magnetic_order": "none"}, "notes_on_the_results": {"notes": ["Every transition is moved up by 0.46 eV, which makes the least direct gap 2.51 eV, as in HSE06. The band gap in HSE06 is 2.32 eV, and without phonons nothing is absorbed between the two.", "The transition across r²SCAN+rVV10's least direct gap, at Γ, is forbidden or nearly so: its Kane energy 2|p|²/m is under 0.01 eV. The first transition at that point whose mean Kane energy is 1 eV or more lies 0.66 eV higher.", "Some polarisation reaches 1 per μm at 2.68 eV, and at 2.88 eV all of them do, a spread of 0.20 eV. By axis, it is first reached at 2.68 eV along a, 2.88 eV along b and 2.70 eV along c.", "Up to 10 eV, the mean ε₂, smoothed by 0.1 eV, has a peak of 17 at 5.2 eV.", "The mean index rises by 0.2353 from 656 to 486 nm, for an Abbe number of 8.2, which doesn't count, since the crystal absorbs at or near those wavelengths.", "Sunlight (AM1.5G) offers 8.7 mA/cm² above the band gap of 2.32 eV, of which a film 500 nm thick on a mirror, with no reflection at its front, absorbs 4.1 by direct transitions. With only the radiative loss of a perfect absorber with that gap, a film's efficiency would be 7.5%.", "Spin–orbit coupling, which is left out, narrows the least direct gap by 0.11 eV, and may move the onsets by as much."]}, "run_times": {"this_property": ["HSE06 single point with band energies (12 atoms, 32 k-points, bands at 2 k-points): 18 s on 16 vCPUs (AMD EPYC).", "r²SCAN+rVV10 single point with independent-particle optics (12 atoms, 60 k-points, 30-point k-mesh for the optics, 112 bands, k·p interpolation between the k-points): 43 s on 4 vCPUs (AMD EPYC).", "r²SCAN+rVV10 single point with independent-particle optics (12 atoms, 60 k-points, 1 k-point for the optics, 22 empty bands): 23 s on 4 vCPUs (AMD EPYC).", "Together these used 9.2 vCPU-minutes."]}}